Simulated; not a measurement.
{"formula": "Cu2ZnGeS4", "space_group": "I-42m", "property": "vacancy", "of": {"defect": "Zn vacancy", "charge": 0}, "method": {"name": "r²SCAN supercell, relaxed in a fixed cell", "program": "dft", "known_error": "In 25 pure metals the vacancy's energy was 0.3 eV from the measured one on average and up to 1.1 eV off, and five vacancies other than O's in compounds with a gap were 0.2 to 1.1 eV too low; no alloy or metallic compound was checked, and of magnetic compounds only two oxides, whose O vacancies were 0.3 and 0.9 eV too high."}, "notes": ["It is in a supercell of 64 atoms that repeats every 10.6 Å.", "In the compound the chemical potential of Zn is at most its element's, and wherever it is lower, the vacancy costs less by as much.", "This functional tends to spread holes that may really be localised, with a distortion and a deep level, and no starting structure was made to localise a single one.", "Only the neutral defect was calculated, though in a crystal with a gap a charged one may cost less.", "The remaining notes are on the crystal's structure and ground state.", "r²SCAN puts Cu's and Ag's filled d levels too high, so such a compound's gap is typically 0.6 to 1.1 eV too narrow, and can close."], "caution": "Some of these results are doubtful; see the notes after them.", "values": {"formation_energy_with_its_atom_put_in_its_element_eV": 2.01, "the_same_with_no_atom_moved_eV": 2.37, "element_as": "hcp Zn (space group P6_3/mmc)", "change_of_net_moment_muB": 0.0}, "structure": {"cell": {"a": 5.28, "c": 10.627}, "sites": [["Cu", "4d", 0, 0.5, 0.25], ["Zn", "2a", 0, 0, 0], ["Ge", "2b", 0, 0, 0.5], ["S", "8i", 0.2422, 0.2422, 0.3731]], "relaxed_in": "r²SCAN", "starting_structure": "a calculated one from the Materials Project"}, "ground_state": {"method": "r²SCAN", "program": "dft", "energy_above_hull_meV_per_atom": 0, "magnetic_order": "none"}, "notes_on_the_results": {"notes": ["Relaxing moves the nearest atoms: 4 S by 0.08 Å inwards.", "The crystal's gap in r²SCAN is 0.78 eV, and the vacancy leaves 2.0 holes in the valence band or near it. Electrons or holes crowd the band of so small a cell, and an estimate of that, 0.19 eV, has been taken off the energy. Even so, the vacancy's energy can lie 0.5 eV from a lone one's.", "A learned potential (PET-OMat) gave DFT its first guess, and found no other low minimum by pushing the atoms around this vacancy. Two further starting structures for DFT had a new bond between two of the vacancy's anions. Those gave no clearly lower form."]}, "run_times": {"this_property": ["The learned potential PET-OMat, relaxations of a supercell with a vacancy (63 atoms, 1 defect position): 25 s on 16 vCPUs (Intel Xeon).", "r²SCAN relaxation in a fixed cell, 4 runs (16 k-points): from 38 s (63 atoms, 4 steps) to 93 s (63 atoms, 9 steps) on 16 vCPUs (AMD EPYC), summing to 4.1 min.", "r²SCAN single point, 8 runs (63 atoms): from 26 s (16 k-points) to 79 s (16 k-points, spin-polarised) on 16 vCPUs, summing to 7.6 min.", "r²SCAN single point (8 atoms, 128 k-points): 10 s on 4 vCPUs (AMD EPYC).", "Together these used 3.2 vCPU-hours.", "Its runs, timed or not, include those on the perfect crystal, but not any shared ones behind its element's energy."]}}